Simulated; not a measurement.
{"formula": "K2PmHoTe4", "space_group": "P2/m", "property": "electric field gradients and quadrupole couplings", "method": {"name": "r²SCAN+rVV10", "program": "our DFT code", "known_error": "In our tests on 74 crystals, 83 quadrupole couplings of various elements lay typically 10% from the measured ones, and within 25% four times in five, though small ones can be far off."}, "notes": ["The gradients are for atoms at rest. Vzz is the tensor's principal value of largest size. A coupling is the size of eQVzz/h, for the isotope's tabulated quadrupole moment Q (Stone, IAEA, INDC(NDS)-0833, 2021). A site's number counts its element's sites in the structure's order.", "Spin–orbit coupling is left out, which can move the gradients at and beside Te. In our tests it moved some heavy elements' by next to nothing, and Bi's in Bi₂Se₃ by over half.", "Any hyperfine field from the 4f moments of Pm and Ho is left out.", "The remaining notes are on the crystal's structure and ground state.", "Pm and Ho are calculated as trivalent, with their 4f electrons held in the core, so those moments and levels are left out. Their PAW files are pslibrary's, regenerated with an added f projector that was set by agreement with VASP.", "The gap in r²SCAN+rVV10 is typically 20 to 30% too narrow, by our tests.", "With spin–orbit coupling a gap in r²SCAN+rVV10 is usually too narrow, so it needn't be nearer the real one than the gap without.", "The ground state's values with spin–orbit coupling are our DFT code's without it, plus the changes that VASP finds in r²SCAN, since our DFT code can't add it with our PAW files that hold 4f electrons in the core."], "caution": "The crystal's structure or ground state is in some doubt; see the notes after the results.", "values": {"sites": {"K1": {"Vzz_1e21_V_per_m2": -0.78, "asymmetry": 0.09, "Vzz_axis": "at 47° to its shortest bond (to Te)", "isotope": "39K", "quadrupole_coupling_size_MHz": 1.13, "highest_NQR_line_MHz": 0.567}, "K2": {"Vzz_1e21_V_per_m2": -0.86, "asymmetry": 0.1, "Vzz_axis": "at 46° to its shortest bond (to Te)", "isotope": "39K", "quadrupole_coupling_size_MHz": 1.25, "highest_NQR_line_MHz": 0.628}, "Pm": {"Vzz_1e21_V_per_m2": null}, "Ho": {"Vzz_1e21_V_per_m2": null}, "Te1": {"Vzz_1e21_V_per_m2": 2.3, "asymmetry": 0.41}, "Te2": {"Vzz_1e21_V_per_m2": -2.38, "asymmetry": 0.68}}}, "structure": {"cell": {"a": 7.789, "b": 4.494, "c": 8.511, "beta": 107.75}, "sites": [["K", "1a", 0, 0, 0], ["K", "1e", 0.5, 0.5, 0], ["Pm", "1f", 0, 0.5, 0.5], ["Ho", "1g", 0.5, 0, 0.5], ["Te", "2m", 0.2449, 0, 0.7153], ["Te", "2n", 0.269, 0.5, 0.2881]], "relaxed_in": "r²SCAN+rVV10", "starting_structure": "a calculated one from the Alexandria database"}, "ground_state": {"method": "r²SCAN+rVV10", "program": "our DFT code", "energy_above_hull_meV_per_atom": 3, "magnetic_order_without_4f_moments": "none"}, "notes_on_the_results": {"notes": ["In 10²¹ V/m², Vzz comes out as −0.84 (asymmetry 0.72) at Pm and +0.84 (asymmetry 0.45) at Ho. That isn't given as a value, since the 4f electrons are frozen as a round shell, which leaves out their own gradient.", "The remaining notes are on the crystal's structure and ground state.", "The ground state's band edges weren't searched for again with spin–orbit coupling, so its gap with that may be too wide."]}, "run_times": {"this_property": ["Our DFT code, r²SCAN+rVV10 single point with electric field gradients (8 atoms, 140 k-points): 38 s on 4 vCPUs (Intel Xeon)."]}}